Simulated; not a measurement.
{"formula": "ZrMoGa", "space_group": "Imma", "property": "relaxed structure and formation energy", "method": {"name": "r²SCAN", "program": "dft", "known_error": "On alloys and other crystals with few anions or none in our tests, it missed measured formation enthalpies by 0.05 eV per atom and volumes by 1.5% on average. Its competing phases and elements may have used any of our builds. Put on one zero, their energies agreed within 0.13 meV per atom in nine of ten, but about one magnetic run in fifty ended in another state."}, "notes": ["A learned potential took the relaxation's first steps, and DFT finished it. No distortion of lower symmetry was looked for, except any that an order of spins or orbitals brings, so the crystal may be unstable against one.", "The hull is built from a list of measured and predicted phases of these elements, in the same method. Most of those were relaxed by a learned potential and then loosely by DFT, which in a few left the potential's cell as it was.", "In our tests the cohesive energies of 22 transition metals missed by 0.4 eV per atom on average, and a compound carries its elements' errors in proportion.", "The states at the Fermi level are averaged over about 0.1 eV.", "The formation energy is relative to ω-Zr (lower in r²SCAN than its usual form), bcc Mo and α-Ga.", "Our list of phases has no other structure of this formula, so none was compared."], "structure": {"cell": {"a": 5.227, "b": 5.364, "c": 7.523}, "sites": [["Zr", "4e", 0, 0.25, 0.6173], ["Mo", "4c", 0.25, 0.25, 0.25], ["Ga", "4a", 0, 0, 0]], "relaxed_in": "r²SCAN", "before_relaxation": {"source": "a calculated one from the Alexandria database", "space_group": "Imma", "cell": {"a": 5.255, "b": 5.399, "c": 7.543}, "sites": [["Zr", "4e", 0, 0.25, 0.6172], ["Mo", "4c", 0.25, 0.25, 0.25], ["Ga", "4a", 0, 0, 0]]}}, "values": {"formation_energy_eV_per_atom": -0.394, "energy_above_hull_meV_per_atom": 89, "cohesive_energy_eV_per_atom": 5.11, "band_gap_eV": 0.0, "states_at_fermi_level_per_eV_per_atom": 0.73, "unenhanced_sommerfeld_coefficient_mJ_per_K2_per_mol_of_atoms": 1.72, "density_g_per_cm3": 8.09, "volume_Å3_per_atom": 17.58, "magnetic_order": "none", "dimensions_of_bonding": 3, "is_polar": false, "nearest_neighbours_Å": {"Mo–Mo": 2.61, "Mo–Ga": 2.65, "Zr–Mo": 3.06}, "neighbours": {"Zr": "6 Mo (2 at 3.06 and 4 at 3.15 Å), 6 Ga (4 at 3.07 and 2 at 3.18 Å) and 4 Zr (2 at 3.21 and 2 at 3.29 Å)", "Mo": "2 Mo at 2.61 Å, 4 Ga at 2.65 Å and 6 Zr (2 at 3.06 and 4 at 3.15 Å) [icosahedron]", "Ga": "4 Mo at 2.65 Å, 2 Ga at 2.68 Å and 6 Zr (4 at 3.07 and 2 at 3.18 Å) [icosahedron]"}, "lowest_mixture_of_other_formulas": [{"formula": "ZrGa", "space_group": "I4_1/amd", "share_of_atoms": 0.667, "formation_energy_eV_per_atom": -0.724, "structure_is_from": "the Materials Project"}, {"formula": "Mo", "share_of_atoms": 0.333}], "energy_above_that_mixture_meV_per_atom": 89}, "notes_on_the_results": {"notes": ["No lower state came from starting with parallel or opposed spins."]}, "run_times": {"relaxation_and_ground_state": ["The learned potential PET-MAD, first guess at the structure, which DFT may not use (6 atoms): 15 s on 4 vCPUs (Intel Xeon).", "r²SCAN single point, 11 runs: from 6 s (6 atoms, 384 k-points, light settings) to 21 s (12 atoms, 150 k-points, spin-polarised, light settings) on 4 vCPUs (AMD EPYC), summing to 2.3 min.", "r²SCAN single point, 2 runs (12 atoms, 192 k-points, spin-polarised, light settings): 13 to 14 s each on 16 vCPUs (AMD EPYC).", "r²SCAN relaxation (6 atoms, 7×7×7 k-mesh, 5 steps): 19 s on 4 vCPUs (AMD EPYC).", "r²SCAN relaxation (6 atoms, 10×10×10 k-mesh, 4 steps): 11 s on 16 vCPUs (AMD EPYC).", "r²SCAN single point with band energies (6 atoms, 432 k-points, bands at 322 k-points): 7 s on 16 vCPUs (AMD EPYC).", "Together these used 24 vCPU-minutes."]}}